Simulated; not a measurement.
{"material": "amorphous Al₅₉Nb₄₁ oxide", "family": "amorphous high-κ oxides", "design": {"base": "Al", "second": "Nb", "second_percent": 41, "third": null, "third_percent": 0, "fourth": null, "fourth_percent": 0, "nitrogen": 0}, "nominal_atomic_percent": {"Al": 20.27, "Nb": 14.09, "O": 65.64}, "method": "One cell of this glass, which learned potentials quenched from the melt and DFT then relaxed. One cell's values scatter about the glass's. Springs kept the hot anions from pairing. So fast a quench leaves more disorder than a real glass has, and the composition may really crystallise or unmix. VASP then calculated the cells in r²SCAN+rVV10 at one k-point, without spin. A cell counts as relaxed if no force is over 0.15 eV/Å. A learned potential proposes how the ions follow a strain or a field, and directions in which it slides are pinned. That can leave one cell's modulus a fifth too high. The moduli are Voigt's averages, an upper bound. Neighbours are counted within 1.32 times the cation's usual distance to its three nearest anions, and their means are over the cations. The mean bond length averages each kind of bond's median. The formation energy is from the elements' crystals and molecules, whose runs had their own cutoff and k-meshes, with no correction. The electrons' responses are plain r²SCAN's. The spectrum is of independent electrons on a finer mesh, with the empty bands raised by HSE06's shift. Tauc's line is fitted where α is 30,000 to 200,000 per cm, and no gap is given where it ends well below the cells' lowest transitions. The index is at 633 nm, from ε∞ in a finite field, with that spectrum's dispersion.", "check_against_measurements": {"summary": "Against measurements on dense films and bulk glasses of oxides and oxynitrides, this method's mean error, and its root-mean-square error in a change, were: density 1% low and 5% (45 cases); Young's modulus 18% low and 21% (29 cases); index 1% high and 3% (34 cases); dielectric constant κ 3% low and 37% (76 cases); Tauc gap 13% low and 23% (31 cases, and 1 with no value). Over amorphous materials of all sorts, they were 1% high and 2% for 50 bond lengths, and 1% high and 13% for 53 coordination numbers. No formation energy or thermal conductivity was compared.", "properties": {"density": {"bar": "met", "least_change_taken_as_resolved": "12%"}, "Young's modulus": {"bar": "missed, with an error in a change of 21% (23% among films), against a bar of 11% and 64% for predicting no change", "least_change_taken_as_resolved": "26%"}, "refractive index": {"bar": "missed, with an error in a change of 4.1% among films, against a bar of 3.5% and 19% for predicting no change", "least_change_taken_as_resolved": "7%"}, "dielectric constant κ": {"bar": "missed, with an error in a change of 37% (45% among films), against a bar of 15% and 90% for predicting no change", "least_change_taken_as_resolved": "57%"}, "Tauc gap": {"bar": "missed, with an error in a change of 23%, against a bar of 9% and 39% for predicting no change", "least_change_taken_as_resolved": "26%"}, "mean bond length": {"bar": "missed, with an error in a change of 2.7% among films, against a bar of 2% and 22% for predicting no change", "least_change_taken_as_resolved": "4%"}, "mean coordination number": {"bar": "missed, with an error in a change of 13% (15% among films), against a bar of 10% and 69% for predicting no change", "least_change_taken_as_resolved": "17%"}}}, "atoms_in_the_cell": {"Al": 20, "Nb": 14, "O": 65}, "density_g_per_cm3": 3.921, "youngs_modulus_gpa": 107.33, "mean_coordination": 4.971, "mean_bond_length_angstrom": 1.866, "formation_energy_ev_per_atom": -3.027, "static_dielectric_constant": 13.469, "refractive_index": 1.939, "tauc_gap_ev": 4.166, "bulk_modulus_gpa": 78.906, "shear_modulus_gpa": 42.147, "electronic_dielectric_constant": 3.618, "hse06_gap_between_levels_at_gamma_ev": 3.889, "failures": [], "structure_from_the_learned_potential": {"cubic_cell_side_angstrom": 10.688, "positions_angstrom": {"Al": [[10.571, 8.104, 3.76], [6.744, 4.152, 5.275], [1.709, 6.999, 1.585], [8.072, 2.971, 7.818], [2.018, 6.352, 4.864], [0.473, 7.777, 9.723], [7.783, 6.496, 3.808], [9.508, 5.163, 6.246], [9.964, 4.761, 9.42], [1.321, 0.257, 3.419], [2.137, 5.003, 10.399], [0.006, 7.59, 6.586], [6.069, 9.063, 4.12], [5.027, 6.8, 5.499], [9.88, 2.874, 3.924], [6.111, 1.185, 9.593], [2.686, 7.472, 7.363], [1.875, 10.261, 8.726], [7.125, 0.377, 1.649], [3.242, 8.835, 4.769]], "Nb": [[5.108, 2.081, 3.697], [3.55, 3.998, 6.414], [10.473, 10.234, 0.917], [9.222, 10.485, 4.726], [4.573, 9.169, 1.008], [3.108, 1.687, 0.256], [5.074, 9.089, 8.164], [9.144, 6.645, 1.152], [2.278, 3.87, 2.657], [0.397, 1.918, 6.614], [7.695, 3.874, 1.538], [5.502, 4.405, 9.592], [7.969, 7.214, 8.747], [9.335, 0.065, 8.5]], "O": [[4.507, 7.381, 7.133], [9.092, 0.308, 6.48], [2.715, 5.68, 6.673], [9.463, 8.91, 8.789], [4.74, 2.284, 10.299], [1.96, 8.06, 5.811], [8.885, 3.881, 2.94], [4.331, 2.36, 5.313], [7.652, 0.507, 8.874], [8.974, 1.378, 3.79], [3.661, 2.47, 2.532], [10.113, 3.426, 5.615], [0.697, 3.066, 3.019], [7.661, 9.677, 4.411], [1.71, 6.755, 10.489], [9.124, 6.861, 7.14], [2.598, 5.423, 1.689], [7.416, 2.085, 1.295], [7.278, 2.931, 6.305], [6.621, 5.78, 8.831], [7.556, 5.884, 2.146], [9.017, 4.511, 7.92], [2.57, 4.612, 4.362], [9.692, 2.145, 7.989], [10.15, 8.734, 5.365], [10.634, 9.8, 3.2], [1.123, 0.696, 1.686], [10.07, 0.689, 10.168], [3.68, 7.094, 4.411], [8.705, 10.311, 1.508], [1.019, 7.505, 8.039], [2.188, 3.289, 0.622], [6.292, 3.505, 3.612], [0.601, 1.081, 4.884], [8.801, 4.522, 0.148], [0.257, 6.089, 5.575], [4.856, 9.305, 5.346], [2.762, 10.2, 3.864], [4.488, 3.658, 7.863], [0.909, 4.372, 9.347], [8.085, 5.309, 5.096], [3.052, 9.166, 8.033], [9.104, 7.429, 3.121], [5.783, 8.867, 2.374], [10.483, 8.223, 0.963], [3.134, 8.167, 1.497], [3.629, 0.104, 1.147], [10.681, 5.796, 1.535], [1.097, 9.455, 10.061], [5.168, 0.211, 8.361], [3.816, 5.085, 9.819], [5.234, 5.022, 5.65], [1.306, 7.207, 3.348], [6.89, 8.507, 7.884], [9.794, 6.524, 9.732], [5.97, 4.416, 0.685], [7.802, 7.575, 10.569], [2.458, 1.078, 9.383], [1.975, 2.826, 6.775], [6.062, 0.579, 3.171], [6.084, 10.687, 0.302], [4.92, 8.47, 9.909], [6.818, 2.866, 9.091], [6.435, 7.327, 4.543], [0.7, 0.229, 7.592]]}}, "structure_relaxed_by_dft": {"cubic_cell_side_angstrom": 10.684, "positions_angstrom": {"Al": [[10.569, 8.331, 3.466], [6.761, 4.205, 5.274], [1.747, 7.144, 1.554], [8.038, 3.039, 7.839], [1.974, 6.405, 4.787], [0.407, 7.728, 9.586], [7.79, 6.532, 3.824], [9.551, 5.194, 6.236], [9.973, 4.702, 9.433], [1.239, 0.591, 3.426], [2.071, 4.987, 10.444], [0.049, 7.632, 6.446], [6.058, 9.127, 4.053], [4.987, 6.85, 5.407], [9.942, 2.806, 4.043], [6.065, 1.193, 9.608], [2.696, 7.493, 7.302], [1.845, 10.193, 8.765], [7.135, 0.314, 1.666], [3.167, 8.928, 4.692]], "Nb": [[5.242, 2.145, 3.612], [3.581, 4.035, 6.375], [10.53, 10.268, 0.91], [9.173, 10.476, 4.867], [4.642, 9.208, 0.974], [3.062, 1.651, 0.317], [5.089, 9.09, 8.135], [9.087, 6.841, 1.214], [2.242, 3.793, 2.653], [0.433, 1.958, 6.756], [7.893, 3.801, 1.504], [5.483, 4.352, 9.667], [7.961, 7.092, 8.703], [9.279, 0.01, 8.592]], "O": [[4.522, 7.436, 7.052], [8.861, 0.001, 6.667], [2.743, 5.718, 6.617], [9.504, 8.851, 8.989], [4.696, 2.299, 10.324], [1.948, 8.097, 5.773], [9.195, 3.753, 2.823], [4.397, 2.46, 5.182], [7.647, 0.452, 9.117], [8.868, 1.431, 4.031], [3.785, 2.661, 2.449], [10.177, 3.465, 5.682], [0.918, 2.525, 3.299], [7.678, 9.651, 4.334], [1.61, 6.747, 10.49], [9.151, 6.942, 7.093], [2.346, 5.403, 1.708], [7.326, 2.051, 1.444], [7.247, 2.991, 6.329], [6.612, 5.704, 8.785], [7.675, 5.806, 2.188], [9.022, 4.57, 7.903], [2.455, 4.662, 4.288], [9.571, 2.094, 7.97], [10.22, 8.764, 5.193], [10.553, 10.103, 3.152], [1.252, 0.691, 1.555], [10.164, 0.736, 10.176], [3.628, 7.152, 4.336], [8.692, 10.241, 1.388], [1.01, 7.524, 7.952], [2.036, 3.234, 0.68], [6.451, 3.542, 3.609], [0.439, 0.982, 5.162], [8.84, 4.018, 10.622], [0.285, 6.082, 5.552], [4.802, 9.343, 5.233], [2.577, 10.333, 3.91], [4.477, 3.735, 7.847], [0.936, 4.359, 9.281], [8.133, 5.328, 5.076], [3.053, 9.149, 8.047], [9.027, 7.56, 3.139], [5.87, 8.835, 2.301], [10.648, 8.231, 1.326], [3.19, 8.2, 1.473], [3.705, 0.153, 1.255], [10.343, 5.625, 1.397], [1.066, 9.36, 10.104], [5.201, 0.216, 8.326], [3.794, 5.014, 9.979], [5.23, 5.075, 5.57], [1.257, 7.262, 3.301], [6.907, 8.463, 7.933], [9.748, 6.475, 9.741], [6.127, 4.423, 0.687], [7.729, 7.472, 10.558], [2.511, 0.963, 9.439], [2.055, 2.822, 6.762], [6.033, 0.506, 3.199], [6.036, 0.005, 0.328], [4.925, 8.482, 9.886], [6.754, 2.827, 9.06], [6.415, 7.361, 4.5], [0.648, 0.232, 7.705]]}}, "run_times": ["melt and quench on the learned potential PET-MAD-S 1.6 (with VASP's single points, to correct its pressure), 6 runs (99 atoms): 4,131 to 8,561 s each on 4 vCPUs (AMD EPYC, Intel Xeon).", "r²SCAN+rVV10 relaxation in VASP, 6 runs (99 atoms): 363 to 1,526 s each on 16 vCPUs (AMD EPYC).", "r²SCAN response to a field in VASP, 4 runs (99 atoms): 1,070 to 2,387 s each on 16 vCPUs (AMD EPYC, Intel Xeon).", "r²SCAN+rVV10 force constants in VASP, 4 runs (99 atoms): 497 to 688 s each on 16 vCPUs (AMD EPYC).", "r²SCAN+rVV10 elastic constants in VASP, 6 runs (99 atoms): 537 to 1,365 s each on 16 vCPUs (AMD EPYC, Intel Xeon).", "HSE06 levels in VASP, 4 runs (99 atoms): 109 to 244 s each on 16 vCPUs (AMD EPYC, Intel Xeon).", "r²SCAN optical spectrum in VASP, 4 runs (99 atoms): 802 to 1,163 s each on 16 vCPUs (AMD EPYC, Intel Xeon)."]}